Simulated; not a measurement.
{"formula": "K6Tl2Sb3", "space_group": "C2/c", "property": "Bader charges", "method": {"name": "r²SCAN+rVV10, with Bader's analysis of the density", "program": "our DFT code", "known_error": "In our tests on over 100 crystals, our DFT code's and VASP's mean charges of an element differed by 0.01 e in the median, and by about 0.3 e at most, in perchlorates, where our DFT code's match a calculation with all the electrons."}, "notes": ["Sites are numbered by element in the order of the structure's list, and are given only where an element's atoms differ by 0.05 e or more.", "A Bader charge is not an oxidation state: in a salt it's usually smaller, and in an alloy it also counts how the atoms share the space.", "Our own script averages the atoms' charges, and gives any maximum of the density on a bond between two like atoms of a non-metal or metalloid to those atoms.", "The values leave out spin–orbit coupling."], "caution": "The crystal's structure or ground state is in some doubt; see the notes after the results.", "values": {"mean_charges_e": {"K": 0.73, "Tl": -0.1, "Sb": -1.39}, "charges_of_unlike_sites_e": {"Tl1": -0.06, "Tl2": -0.14}, "mean_basin_volumes_Å3": {"K": 24.7, "Tl": 36.9, "Sb": 58.9}}, "structure": {"cell": {"a": 9.911, "b": 16.998, "c": 19.651, "beta": 104.18}, "sites": [["K", "4e", 0, 0.0244, 0.25], ["K", "4e", 0, 0.7982, 0.25], ["K", "8f", 0.0328, 0.0944, 0.4452], ["K", "8f", 0.0558, 0.2726, 0.9462], ["K", "8f", 0.0891, 0.4252, 0.4466], ["K", "8f", 0.1675, 0.2445, 0.3217], ["K", "8f", 0.171, 0.4159, 0.8234], ["Tl", "8f", 0.1455, 0.4146, 0.2275], ["Tl", "8f", 0.2104, 0.0849, 0.9317], ["Sb", "8f", 0.1215, 0.0889, 0.6304], ["Sb", "8f", 0.1579, 0.2709, 0.1351], ["Sb", "8f", 0.1667, 0.4386, 0.6382]], "relaxed_in": "r²SCAN+rVV10", "starting_structure": "a measured one from the Crystallography Open Database"}, "ground_state": {"method": "r²SCAN+rVV10", "program": "our DFT code", "energy_above_hull_meV_per_atom": 0, "magnetic_order": "none"}, "notes_on_the_results": {"notes": ["The remaining notes are on the crystal's structure and ground state.", "The ground state's band edges weren't searched for again with spin–orbit coupling, so its gap with that may be too wide.", "In r²SCAN+rVV10, a gap as narrow as this crystal's is often half the real one, or less."]}, "run_times": {"this_property": ["Our DFT code, r²SCAN+rVV10 single point with Bader charges (44 atoms, 32 k-points): 82 s on 16 vCPUs (AMD EPYC)."]}}